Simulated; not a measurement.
{"formula": "Sr3Au2Zn9", "space_group": "Immm", "property": "relaxed structure and formation energy", "method": {"name": "r²SCAN", "program": "dft", "known_error": "On alloys and other crystals with few anions or none in our tests, it missed measured formation enthalpies by 0.05 eV per atom and volumes by 1.5% on average. Its competing phases and elements may have used any of our builds. Put on one zero, their energies agreed within 0.13 meV per atom in nine of ten, but about one magnetic run in fifty ended in another state."}, "notes": ["A learned potential took the relaxation's first steps, and DFT finished it. No distortion of lower symmetry was looked for, except any that an order of spins or orbitals brings, so the crystal may be unstable against one.", "The values with spin–orbit coupling rest on a further run, with no atom moved. All the others leave it out.", "The hull is built from a list of measured and predicted phases of these elements, in the same method. Most of those were relaxed by a learned potential and then loosely by DFT, which in a few left the potential's cell as it was.", "In our tests the cohesive energies of 22 transition metals missed by 0.4 eV per atom on average, and a compound carries its elements' errors in proportion.", "The states at the Fermi level are averaged over about 0.1 eV.", "A label such as Sr1 counts that element's sites, in the structure's order.", "The formation energy is relative to fcc Sr (ferromagnetic in r²SCAN, unlike the real metal; the moments lower that metal by about 8 meV per Sr atom), fcc Au and hcp Zn.", "Our list of phases has no other structure of this formula, so none was compared."], "values": {"formation_energy_eV_per_atom": -0.325, "energy_above_hull_meV_per_atom": 78, "cohesive_energy_eV_per_atom": 2.14, "band_gap_eV": 0.0, "states_at_fermi_level_per_eV_per_atom": 0.34, "unenhanced_sommerfeld_coefficient_mJ_per_K2_per_mol_of_atoms": 0.8, "density_g_per_cm3": 7.38, "volume_Å3_per_atom": 20.01, "magnetic_order": "none", "formation_energy_with_spin_orbit_eV_per_atom": -0.33, "band_gap_with_spin_orbit_eV": 0.0, "states_at_fermi_level_with_spin_orbit_per_eV_per_atom": 0.34, "dimensions_of_bonding": 3, "is_polar": false, "nearest_neighbours_Å": {"Zn–Zn": 2.61, "Au–Zn": 2.64, "Sr–Zn": 3.13}, "neighbours": {"Sr1": "12 Zn (4 at 3.16 and 8 at 3.51 Å) and 4 Au at 3.45 Å", "Sr2": "14 Zn at 3.13 to 3.61 Å and 2 Au at 3.31 Å", "Au": "8 Zn (2 at 2.64, 4 at 2.80 and 2 at 3.02 Å) and 4 Sr (2 at 3.31 and 2 at 3.45 Å)", "Zn1": "4 Zn at 2.61 Å, 4 Au at 3.02 Å and 4 Sr at 3.43 Å [cuboctahedron]", "Zn2": "4 Zn (1 at 2.61, 2 at 2.66 and 1 at 2.78 Å), 2 Au at 2.80 Å and 4 Sr (2 at 3.13, 1 at 3.16 and 1 at 3.61 Å) [1 more Zn at 3.37 Å]", "Zn3": "1 Au at 2.64 Å, 4 Zn (2 at 2.66, 1 at 2.75 and 1 at 2.78 Å) and 5 Sr (2 at 3.17, 1 at 3.30 and 2 at 3.51 Å)"}, "lowest_mixture_of_other_formulas": [{"formula": "SrAuZn", "space_group": "P-6m2", "share_of_atoms": 0.429, "formation_energy_eV_per_atom": -0.617, "structure_is_from": "Alexandria"}, {"formula": "SrZn5", "space_group": "Pnma", "share_of_atoms": 0.318, "formation_energy_eV_per_atom": -0.26, "structure_is_from": "the Materials Project"}, {"formula": "Sr4Zn51", "space_group": "R-3", "share_of_atoms": 0.254, "formation_energy_eV_per_atom": -0.219, "structure_is_from": "the Materials Project"}], "energy_above_that_mixture_meV_per_atom": 78}, "structure": {"cell": {"a": 4.466, "b": 9.333, "c": 13.444}, "sites": [["Sr", "2a", 0, 0, 0], ["Sr", "4i", 0, 0, 0.306], ["Au", "4h", 0, 0.2181, 0.5], ["Zn", "2d", 0.5, 0, 0.5], ["Zn", "8l", 0, 0.2862, 0.1253], ["Zn", "8l", 0, 0.3524, 0.3268]], "relaxed_in": "r²SCAN", "before_relaxation": {"source": "a calculated one from the Alexandria database", "space_group": "Immm", "cell": {"a": 4.511, "b": 9.496, "c": 13.585}, "sites": [["Sr", "2a", 0, 0, 0], ["Sr", "4i", 0, 0, 0.3081], ["Au", "4h", 0, 0.2201, 0.5], ["Zn", "2d", 0.5, 0, 0.5], ["Zn", "8l", 0, 0.285, 0.1264], ["Zn", "8l", 0, 0.3546, 0.325]]}}, "notes_on_the_results": {"notes": ["No lower state came from starting with parallel spins."]}, "run_times": {"relaxation_and_ground_state": ["The learned potential PET-MAD, first guess at the structure, which DFT may not use (14 atoms): 15 s on 4 vCPUs (AMD EPYC).", "r²SCAN single point, 2 runs (14 atoms): 25 s (45 k-points, spin-polarised) and 27 s (135 k-points, light settings) on 4 vCPUs (Intel Xeon).", "r²SCAN single point, 3 runs (14 atoms): from 10 s (135 k-points, spin-polarised, light settings) to 16 s (324 k-points) on 16 vCPUs (Intel Xeon), summing to 39 s.", "r²SCAN relaxation, 2 runs (14 atoms, 5 steps): 20 s (135 k-points) and 23 s (324 k-points) on 16 vCPUs (Intel Xeon).", "r²SCAN single point with band energies (14 atoms, 189 k-points, bands at 135 k-points): 32 s on 16 vCPUs (Intel Xeon).", "r²SCAN single point with density of states (14 atoms, 135 k-points, 1,080-point k-mesh for the density of states): 25 s on 16 vCPUs (Intel Xeon).", "r²SCAN+SOC single point with density of states (14 atoms, 135 k-points, 1,080-point k-mesh for the density of states): 81 s on 16 vCPUs (Intel Xeon).", "Together these used 63 vCPU-minutes."]}}